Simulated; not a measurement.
{"material": "MgSe₀.₆₈₇₅Te₀.₃₁₂₅/InAs on InAs(110)", "family": "junctions between semiconductors of different families", "design": {"substrate": "InAs", "face": "110", "first": "MgSe0.6875Te0.3125", "second": "InAs"}, "junction": "MgSe₀.₆₈₇₅Te₀.₃₁₂₅/InAs on InAs(110)", "substrate": "InAs", "face": "110", "method": "VASP. Each layer is strained to the substrate's lattice and relaxed in r²SCAN+rVV10. Its band edges are HSE06's, plus the shift that spin–orbit coupling gives the valence edge in r²SCAN. A superlattice of the two, relaxed in r²SCAN, lines them up. An alloy's conduction edge is the centre of its lowest unfolded valley. Its valence edge comes from the centre of its cell's three top levels, split again by the standard three-band formula, with its parents' calculated splitting under this strain and the cell's own strength of spin–orbit coupling.", "check_against_measurements": {"summary": "Against 14 measured junctions between families, the barrier for holes missed by 0.38 eV on average and by up to 0.75. Ten have germanium or its tin alloy as one side, six of them from one laboratory, and all ten steps came out too large in size. Only two join a III–V to a II–VI, and both came out about 0.2 eV too small. The other two, with silicon and copper chloride, came out 0.6 eV too small, and silicon-rich layers were left out of these rules after that was seen. Ten were measured on (001), where the offset depends on the interface's make-up, and all were calculated on (110). Barriers for electrons missed by 0.34 on average, their changes were no better than predicting none, and the gaps weren't scored.", "properties": {"barrier for holes": {"bar": "missed, with values 0.38 eV off on average against a bar of 0.34, though its error in a change is 0.17 where predicting no change has 0.49", "least_change_taken_as_resolved": "0.65 eV"}}, "failed": {"barrier for electrons": "an error in a change of 0.34 eV, against a bar of 0.17 and 0.33 for predicting no change"}}, "limits": "The atoms are at rest and the interfaces abrupt. Each layer is taken as coherent and uniform, whether or not it could be grown so. This method's gaps are mostly too small, by up to about 0.3 eV in cubic III–V compounds, 0.5 in cubic II–VI ones and 0.9 in ZnO, so it can close a narrow gap that is really open. Real interfaces between families mix and dope each other, which is left out. Against the centre of the top levels in cells of 256 atoms, in r²SCAN without spin–orbit coupling, an alloy's valence edge was mostly within 0.04 eV, but up to 0.12 too low in alloys of very unlike anions, whose highest, partly localised level lay up to 0.18 above it. The small cell also mixes the valleys, so the conduction edge can lie 0.3 eV above the cell's lowest level, and is then uncertain by about 0.1.", "definition": "A barrier is the step in energy that a carrier meets in passing from the first layer into the second, as the mean of the superlattice's two interfaces. For electrons it is the second layer's conduction edge less the first's, and for holes the first layer's valence edge less the second's.", "barriers_eV": {"HSE06": {"electrons": -1.366, "holes": -1.244}, "HSE06 with spin–orbit coupling": {"electrons": -1.366, "holes": -1.189}}, "alignment_as_calculated": "of type I, with both carriers in the second layer", "first_layer": {"material": "MgSe0.6875Te0.3125", "cell": "one special quasirandom structure of 32 atoms", "unstrained_a_by_Vegards_law_A": 6.096, "mean_strain_in_plane_percent": -0.16, "strain_along_growth_axis_percent": 0.04, "mean_tensile_stress_in_plane_GPa": -0.1, "mean_bond_lengths_A": {"Mg–Se": 2.588, "Mg–Te": 2.755}, "band_gap_eV": {"HSE06": 3.017, "HSE06 with spin–orbit coupling": 2.854}, "HSE06_valleys_above_conduction_edge_eV": {"Γ": [0.0], "X": [0.62, 0.62, 0.61], "Δ": [0.79, 0.79, 0.77], "L": [1.39, 1.39, 1.38, 1.38]}, "splitting_of_top_two_valence_bands_from_its_parents_under_this_strain_eV": 0.011, "small_cells_own_highest_level_above_the_valence_edge_eV": 0.09, "structure_before_relaxing": {"cell_A": [[8.607, 0.0, 0.0], [0.0, 12.172, 0.0], [0.0, 0.0, 8.63]], "symbols": ["Mg", "Se", "Mg", "Se", "Mg", "Te", "Mg", "Se", "Mg", "Se", "Mg", "Se", "Mg", "Se", "Mg", "Te", "Mg", "Se", "Mg", "Se", "Mg", "Se", "Mg", "Se", "Mg", "Se", "Mg", "Te", "Mg", "Te", "Mg", "Te"], "positions_A": [[0.0, 0.0, 1.079], [0.0, 1.522, 3.236], [2.152, 3.043, 3.236], [2.152, 4.564, 1.079], [0.0, 0.0, 5.393], [0.0, 1.522, 7.551], [2.152, 3.043, 7.551], [2.152, 4.564, 5.393], [0.0, 6.086, 1.079], [0.0, 7.608, 3.236], [2.152, 9.129, 3.236], [2.152, 10.65, 1.079], [0.0, 6.086, 5.393], [0.0, 7.608, 7.551], [2.152, 9.129, 7.551], [2.152, 10.65, 5.393], [4.303, 0.0, 1.079], [4.303, 1.522, 3.236], [6.455, 3.043, 3.236], [6.455, 4.564, 1.079], [4.303, 0.0, 5.393], [4.303, 1.522, 7.551], [6.455, 3.043, 7.551], [6.455, 4.564, 5.393], [4.303, 6.086, 1.079], [4.303, 7.608, 3.236], [6.455, 9.129, 3.236], [6.455, 10.65, 1.079], [4.303, 6.086, 5.393], [4.303, 7.608, 7.551], [6.455, 9.129, 7.551], [6.455, 10.65, 5.393]]}, "structure_after_relaxing": {"cell_A": [[8.607, 0.0, 0.0], [0.0, 12.172, 0.0], [0.0, 0.0, 8.624]], "symbols": ["Mg", "Se", "Mg", "Se", "Mg", "Te", "Mg", "Se", "Mg", "Se", "Mg", "Se", "Mg", "Se", "Mg", "Te", "Mg", "Se", "Mg", "Se", "Mg", "Se", "Mg", "Se", "Mg", "Se", "Mg", "Te", "Mg", "Te", "Mg", "Te"], "positions_A": [[0.113, 0.007, 1.208], [0.004, 1.627, 3.207], [2.124, 3.078, 3.224], [2.132, 4.565, 1.117], [0.004, 0.127, 5.277], [0.014, 1.62, 7.583], [2.241, 3.233, 7.533], [2.138, 4.571, 5.335], [-0.0, 6.034, 1.093], [0.022, 7.507, 3.223], [2.168, 8.994, 3.123], [2.172, 10.641, 1.115], [0.007, 6.046, 5.383], [0.042, 7.488, 7.561], [2.063, 9.111, 7.649], [2.177, 10.639, 5.351], [4.189, 0.123, 1.091], [4.278, 1.637, 3.216], [6.457, 3.06, 3.217], [6.473, 4.561, 1.118], [4.3, 0.237, 5.405], [4.28, 1.651, 7.583], [6.357, 3.191, 7.55], [6.467, 4.561, 5.344], [4.304, 5.923, 1.204], [4.271, 7.489, 3.223], [6.43, 8.878, 3.218], [6.432, 10.658, 1.114], [4.299, 5.968, 5.285], [4.303, 7.497, 7.572], [6.595, 9.033, 7.534], [6.43, 10.652, 5.333]]}}, "second_layer": {"material": "InAs", "cell": "four atoms", "unstrained_a_by_Vegards_law_A": 6.086, "mean_strain_in_plane_percent": 0.0, "strain_along_growth_axis_percent": -0.0, "mean_tensile_stress_in_plane_GPa": -0.0, "mean_bond_lengths_A": {"In–As": 2.635}, "band_gap_eV": {"HSE06": 0.407, "HSE06 with spin–orbit coupling": 0.3}, "HSE06_valleys_above_conduction_edge_eV": {"Γ": [-0.0], "L": [1.19, 1.19, 1.19, 1.19], "X": [1.74, 1.74, 1.74], "Δ": [1.8, 1.8, 1.8]}, "r2SCAN_splitting_of_top_two_valence_bands_eV": 0.0, "structure_before_relaxing": {"cell_A": [[4.303, 0.0, 0.0], [0.0, 6.086, 0.0], [0.0, 0.0, 4.303]], "symbols": ["In", "As", "In", "As"], "positions_A": [[0.0, 0.0, 1.076], [0.0, 1.522, 3.228], [2.152, 3.043, 3.228], [2.152, 4.564, 1.076]]}, "structure_after_relaxing": {"cell_A": [[4.303, 0.0, 0.0], [0.0, 6.086, 0.0], [0.0, 0.0, 4.303]], "symbols": ["In", "As", "In", "As"], "positions_A": [[0.0, 0.0, 1.076], [0.0, 1.522, 3.228], [2.152, 3.043, 3.228], [2.152, 4.564, 1.076]]}}, "superlattice_before_relaxing": {"cell_A": [[8.607, 0.0, 0.0], [0.0, 12.172, 0.0], [0.0, 0.0, 34.463]], "symbols": ["Mg", "Se", "Mg", "Se", "Mg", "Te", "Mg", "Se", "Mg", "Se", "Mg", "Se", "Mg", "Se", "Mg", "Te", "Mg", "Se", "Mg", "Se", "Mg", "Se", "Mg", "Se", "Mg", "Se", "Mg", "Te", "Mg", "Te", "Mg", "Te", "Mg", "Se", "Mg", "Se", "Mg", "Te", "Mg", "Se", "Mg", "Se", "Mg", "Se", "Mg", "Se", "Mg", "Te", "Mg", "Se", "Mg", "Se", "Mg", "Se", "Mg", "Se", "Mg", "Se", "Mg", "Te", "Mg", "Te", "Mg", "Te", "In", "As", "In", "As", "In", "As", "In", "As", "In", "As", "In", "As", "In", "As", "In", "As", "In", "As", "In", "As", "In", "As", "In", "As", "In", "As", "In", "As", "In", "As", "In", "As", "In", "As", "In", "As", "In", "As", "In", "As", "In", "As", "In", "As", "In", "As", "In", "As", "In", "As", "In", "As", "In", "As", "In", "As", "In", "As", "In", "As", "In", "As", "In", "As"], "positions_A": [[0.113, 0.007, 1.208], [0.004, 1.627, 3.207], [2.124, 3.078, 3.224], [2.132, 4.565, 1.117], [0.004, 0.127, 5.277], [0.014, 1.62, 7.583], [2.241, 3.233, 7.533], [2.138, 4.571, 5.335], [8.607, 6.034, 1.093], [0.022, 7.507, 3.223], [2.168, 8.994, 3.123], [2.172, 10.641, 1.115], [0.007, 6.046, 5.383], [0.042, 7.488, 7.561], [2.063, 9.111, 7.649], [2.177, 10.639, 5.351], [4.189, 0.123, 1.091], [4.278, 1.637, 3.216], [6.457, 3.06, 3.217], [6.473, 4.561, 1.118], [4.3, 0.237, 5.405], [4.28, 1.651, 7.583], [6.357, 3.191, 7.55], [6.467, 4.561, 5.344], [4.304, 5.923, 1.204], [4.271, 7.489, 3.223], [6.43, 8.878, 3.218], [6.432, 10.658, 1.114], [4.299, 5.968, 5.285], [4.303, 7.497, 7.572], [6.595, 9.033, 7.534], [6.43, 10.652, 5.333], [0.113, 0.007, 9.833], [0.004, 1.627, 11.832], [2.124, 3.078, 11.848], [2.132, 4.565, 9.741], [0.004, 0.127, 13.902], [0.014, 1.62, 16.208], [2.241, 3.233, 16.158], [2.138, 4.571, 13.959], [8.607, 6.034, 9.717], [0.022, 7.507, 11.847], [2.168, 8.994, 11.747], [2.172, 10.641, 9.739], [0.007, 6.046, 14.008], [0.042, 7.488, 16.186], [2.063, 9.111, 16.274], [2.177, 10.639, 13.976], [4.189, 0.123, 9.715], [4.278, 1.637, 11.841], [6.457, 3.06, 11.842], [6.473, 4.561, 9.743], [4.3, 0.237, 14.029], [4.28, 1.651, 16.207], [6.357, 3.191, 16.174], [6.467, 4.561, 13.968], [4.304, 5.923, 9.828], [4.271, 7.489, 11.847], [6.43, 8.878, 11.842], [6.432, 10.658, 9.739], [4.299, 5.968, 13.909], [4.303, 7.497, 16.196], [6.595, 9.033, 16.159], [6.43, 10.652, 13.958], [8.607, 0.0, 18.325], [8.607, 1.522, 20.476], [2.152, 3.043, 20.476], [2.152, 4.564, 18.325], [8.607, 0.0, 22.628], [8.607, 1.522, 24.78], [2.152, 3.043, 24.78], [2.152, 4.564, 22.628], [8.607, 0.0, 26.932], [8.607, 1.522, 29.083], [2.152, 3.043, 29.083], [2.152, 4.564, 26.932], [8.607, 0.0, 31.235], [8.607, 1.522, 33.387], [2.152, 3.043, 33.387], [2.152, 4.564, 31.235], [8.607, 6.086, 18.325], [8.607, 7.608, 20.476], [2.152, 9.129, 20.476], [2.152, 10.65, 18.325], [8.607, 6.086, 22.628], [8.607, 7.608, 24.78], [2.152, 9.129, 24.78], [2.152, 10.65, 22.628], [8.607, 6.086, 26.932], [8.607, 7.608, 29.083], [2.152, 9.129, 29.083], [2.152, 10.65, 26.932], [8.607, 6.086, 31.235], [8.607, 7.608, 33.387], [2.152, 9.129, 33.387], [2.152, 10.65, 31.235], [4.303, 0.0, 18.325], [4.303, 1.522, 20.476], [6.455, 3.043, 20.476], [6.455, 4.564, 18.325], [4.303, 0.0, 22.628], [4.303, 1.522, 24.78], [6.455, 3.043, 24.78], [6.455, 4.564, 22.628], [4.303, 0.0, 26.932], [4.303, 1.522, 29.083], [6.455, 3.043, 29.083], [6.455, 4.564, 26.932], [4.303, 0.0, 31.235], [4.303, 1.522, 33.387], [6.455, 3.043, 33.387], [6.455, 4.564, 31.235], [4.303, 6.086, 18.325], [4.303, 7.608, 20.476], [6.455, 9.129, 20.476], [6.455, 10.65, 18.325], [4.303, 6.086, 22.628], [4.303, 7.608, 24.78], [6.455, 9.129, 24.78], [6.455, 10.65, 22.628], [4.303, 6.086, 26.932], [4.303, 7.608, 29.083], [6.455, 9.129, 29.083], [6.455, 10.65, 26.932], [4.303, 6.086, 31.235], [4.303, 7.608, 33.387], [6.455, 9.129, 33.387], [6.455, 10.65, 31.235]]}, "superlattice_after_relaxing": {"cell_A": [[8.607, 0.0, 0.0], [0.0, 12.172, 0.0], [0.0, 0.0, 34.463]], "symbols": ["Mg", "Se", "Mg", "Se", "Mg", "Te", "Mg", "Se", "Mg", "Se", "Mg", "Se", "Mg", "Se", "Mg", "Te", "Mg", "Se", "Mg", "Se", "Mg", "Se", "Mg", "Se", "Mg", "Se", "Mg", "Te", "Mg", "Te", "Mg", "Te", "Mg", "Se", "Mg", "Se", "Mg", "Te", "Mg", "Se", "Mg", "Se", "Mg", "Se", "Mg", "Se", "Mg", "Te", "Mg", "Se", "Mg", "Se", "Mg", "Se", "Mg", "Se", "Mg", "Se", "Mg", "Te", "Mg", "Te", "Mg", "Te", "In", "As", "In", "As", "In", "As", "In", "As", "In", "As", "In", "As", "In", "As", "In", "As", "In", "As", "In", "As", "In", "As", "In", "As", "In", "As", "In", "As", "In", "As", "In", "As", "In", "As", "In", "As", "In", "As", "In", "As", "In", "As", "In", "As", "In", "As", "In", "As", "In", "As", "In", "As", "In", "As", "In", "As", "In", "As", "In", "As", "In", "As", "In", "As"], "positions_A": [[0.126, 0.031, 1.133], [0.018, 1.605, 3.17], [2.15, 3.046, 3.226], [2.15, 4.537, 1.107], [0.005, 0.085, 5.221], [0.011, 1.566, 7.539], [2.253, 3.155, 7.527], [2.144, 4.516, 5.34], [8.607, 5.996, 1.112], [0.025, 7.433, 3.261], [2.152, 8.918, 3.11], [2.156, 10.598, 1.132], [0.014, 5.983, 5.4], [0.032, 7.436, 7.557], [2.034, 9.073, 7.621], [2.166, 10.587, 5.317], [4.181, 0.048, 1.195], [4.287, 1.597, 3.273], [6.458, 3.015, 3.222], [6.456, 4.534, 1.125], [4.293, 0.168, 5.418], [4.287, 1.585, 7.576], [6.349, 3.133, 7.532], [6.463, 4.517, 5.339], [4.303, 5.982, 1.056], [4.276, 7.437, 3.171], [6.451, 8.807, 3.219], [6.454, 10.63, 1.145], [4.293, 5.919, 5.232], [4.278, 7.457, 7.521], [6.58, 8.965, 7.525], [6.436, 10.598, 5.32], [0.112, -0.03, 9.796], [0.017, 1.593, 11.787], [2.148, 3.035, 11.815], [2.144, 4.518, 9.712], [-0.001, 0.066, 13.829], [-0.002, 1.585, 16.134], [2.275, 3.148, 16.119], [2.146, 4.512, 13.927], [8.607, 5.968, 9.69], [0.027, 7.444, 11.811], [2.156, 8.94, 11.691], [2.164, 10.596, 9.698], [0.007, 5.983, 13.961], [0.002, 7.48, 16.108], [2.021, 9.084, 16.216], [2.165, 10.585, 13.899], [4.193, 0.055, 9.683], [4.285, 1.579, 11.792], [6.458, 3.003, 11.785], [6.462, 4.518, 9.704], [4.298, 0.149, 13.948], [4.306, 1.558, 16.117], [6.333, 3.158, 16.101], [6.461, 4.513, 13.893], [4.303, 5.903, 9.787], [4.276, 7.456, 11.812], [6.452, 8.832, 11.833], [6.442, 10.602, 9.723], [4.297, 5.916, 13.857], [4.305, 7.527, 16.119], [6.591, 9.077, 16.252], [6.438, 10.588, 13.957], [8.607, -0.035, 18.489], [8.608, 1.592, 20.537], [2.15, 3.112, 20.461], [2.163, 4.566, 18.279], [8.608, 0.064, 22.681], [8.608, 1.592, 24.824], [2.152, 3.114, 24.794], [2.152, 4.622, 22.631], [8.607, 0.065, 26.972], [8.604, 1.576, 29.13], [2.152, 3.094, 29.106], [2.152, 4.623, 26.957], [8.606, 0.085, 31.309], [8.623, 1.535, 33.499], [2.152, 3.032, 33.305], [2.152, 4.642, 31.241], [8.608, 6.036, 18.419], [8.607, 7.692, 20.465], [2.154, 9.227, 20.472], [2.144, 10.655, 18.264], [8.608, 6.153, 22.623], [8.608, 7.662, 24.793], [2.152, 9.19, 24.806], [2.152, 10.713, 22.653], [8.607, 6.149, 26.959], [8.604, 7.669, 29.119], [2.151, 9.195, 29.12], [2.152, 10.713, 26.962], [8.61, 6.167, 31.294], [8.615, 7.579, 33.508], [2.151, 9.087, 33.322], [2.151, 10.726, 31.276], [4.303, -0.023, 18.368], [4.304, 1.583, 20.458], [6.458, 3.114, 20.459], [6.446, 4.565, 18.273], [4.303, 0.069, 22.631], [4.303, 1.588, 24.793], [6.455, 3.113, 24.8], [6.455, 4.622, 22.633], [4.303, 0.069, 26.957], [4.306, 1.572, 29.13], [6.455, 3.106, 29.127], [6.455, 4.623, 26.967], [4.304, 0.086, 31.322], [4.286, 1.53, 33.526], [6.454, 2.999, 33.348], [6.455, 4.633, 31.285], [4.305, 6.033, 18.538], [4.304, 7.703, 20.547], [6.453, 9.227, 20.48], [6.463, 10.658, 18.282], [4.303, 6.148, 22.673], [4.303, 7.666, 24.823], [6.455, 9.186, 24.797], [6.456, 10.716, 22.654], [4.303, 6.146, 26.974], [4.306, 7.672, 29.12], [6.455, 9.202, 29.09], [6.455, 10.717, 26.94], [4.301, 6.167, 31.284], [4.296, 7.584, 33.485], [6.457, 9.046, 33.251], [6.455, 10.724, 31.24]]}, "run_times": ["r²SCAN+rVV10 relaxation of a strained layer in VASP, 2 runs (4 to 32 atoms): 54 to 3,962 s each on 16 vCPUs (AMD EPYC).", "r²SCAN and HSE06 levels of a strained layer in VASP, 2 runs (4 to 32 atoms): 94 to 1,825 s each on 16 vCPUs (AMD EPYC).", "r²SCAN levels of a strained layer, without and with spin–orbit coupling, in VASP, 2 runs (4 to 32 atoms): 46 to 851 s each on 16 vCPUs (AMD EPYC).", "r²SCAN relaxation of the superlattice in VASP (128 atoms): 4,228 s on 60 vCPUs (AMD EPYC)."]}